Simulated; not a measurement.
{"formula": "C4H4O2N2", "space_group": "P2_1/c", "property": "relaxed structure and formation energy", "method": {"name": "r²SCAN+rVV10", "program": "dft", "known_error": "On molecular and organic crystals with hydrogen in our tests, none with a Hubbard U, it put 14 formation energies 0.1 eV per atom below their measured enthalpies, and made volumes 5% too small, on average. Its competing phases and elements may have used any of our builds. Put on one zero, their energies agreed within 0.13 meV per atom in nine of ten, but about one magnetic run in fifty ended in another state."}, "notes": ["The hull is built from a list of measured and predicted phases of these elements, in the same method. Most of those were relaxed by a learned potential and then loosely by DFT, which in a few left the potential's cell as it was.", "The formation energy leaves out zero-point energy, which matters with so much hydrogen.", "The cohesive energy is relative to free atoms, and not to free molecules.", "An organic compound can lie far above the hull and still keep, since its bonds change only over high barriers.", "A label such as C1 counts that element's sites, in the structure's order.", "The formation energy is relative to graphite, H₂ molecules, O₂ molecules and N₂ molecules.", "In a crystal of molecules, the gap in r²SCAN+rVV10 was typically 35 to 45% narrower than by G₀W₀ in our tests."], "values": {"formation_energy_eV_per_atom": -0.039, "energy_above_hull_meV_per_atom": 534, "cohesive_energy_eV_per_atom": 4.66, "band_gap_eV": 2.08, "gap_is_direct": false, "least_direct_gap_eV": 2.13, "density_g_per_cm3": 1.69, "volume_Å3_per_atom": 9.18, "magnetic_order": "none", "dimensions_of_bonding": 0, "is_polar": false, "nearest_neighbours_Å": {"C–H": 1.08, "O–N": 1.29}, "neighbours": {"C1": "1 H at 1.09 Å, 1 N at 1.36 Å and 1 C at 1.37 Å (N–C–C 121°)", "C2": "1 H at 1.08 Å, 1 N at 1.36 Å and 1 C at 1.37 Å (N–C–C 121°)", "H1": "1 C at 1.09 Å", "H2": "1 C at 1.08 Å", "O": "1 N at 1.29 Å", "N": "1 O at 1.29 Å and 2 C at 1.36 Å"}, "lowest_mixture_of_other_formulas": [{"formula": "NH4HCO3", "space_group": "Pccn", "share_of_atoms": 0.417, "formation_energy_eV_per_atom": -0.965, "structure_is_from": "the Materials Project"}, {"formula": "C", "share_of_atoms": 0.271}, {"formula": "NH4CH2O2N", "space_group": "Ibam", "share_of_atoms": 0.229, "formation_energy_eV_per_atom": -0.731, "structure_is_from": "the Materials Project"}, {"formula": "N2", "space_group": "P4_2/mnm", "share_of_atoms": 0.083, "formation_energy_eV_per_atom": -0.047, "structure_is_from": "the Materials Project"}], "energy_above_that_mixture_meV_per_atom": 534}, "measured": ["Measured at an unlisted temperature: a = 3.724 Å, b = 11.010 Å, c = 5.683 Å and β = 96.24° (Babu and Nangia, CrystEngComm, 2007; COD 7203098). The relaxed volume is 4.8% smaller. In the measured cell, the relaxed fractional coordinates put every atom but H within 0.07 Å of its measured place, and every H within 0.23 Å. A measured place of H is often rough, above all where it was found with X-rays, which hardly see H and put it too near the atom that it is bonded to.", "Measured: volume 9.73 Å³/atom (293 K, diffraction).", "Measured: volume 9.65 Å³/atom (293 K, diffraction).", "Measured: volume 9.50 Å³/atom (diffraction)."], "structure": {"cell": {"a": 3.682, "b": 11.056, "c": 5.42, "beta": 92.35}, "sites": [["C", "4e", 0.0829, 0.1153, 0.4394], ["C", "4e", 0.13, 0.5461, 0.2177], ["H", "4e", 0.1637, 0.2073, 0.3974], ["H", "4e", 0.2469, 0.579, 0.392], ["O", "4e", 0.4181, 0.1349, 0.8052], ["N", "4e", 0.2154, 0.0697, 0.6582]], "relaxed_in": "r²SCAN+rVV10", "before_relaxation": {"source": "a measured one from the Crystallography Open Database", "space_group": "P2_1/c", "cell": {"a": 3.724, "b": 11.01, "c": 5.683, "beta": 96.24}, "sites": [["C", "4e", 0.0745, 0.1156, 0.4472], ["C", "4e", 0.138, 0.546, 0.2089], ["H", "4e", 0.1243, 0.1955, 0.4085], ["H", "4e", 0.2321, 0.5791, 0.3531], ["O", "4e", 0.4201, 0.1359, 0.806], ["N", "4e", 0.2144, 0.0697, 0.6585]]}}, "notes_on_the_results": {"notes": ["DFT reaches this structure both by itself and after a learned potential has taken the relaxation's first steps. No distortion of lower symmetry was looked for, except any that an order of spins or orbitals brings, so the crystal may be unstable against one.", "The strongest bonds, judged by their lengths, form separate C₄H₄O₂N₂ groups, and the shortest contact between those is H–O at 2.05 Å. Between atoms other than H it is C–O at 3.12 Å.", "Another structure of this formula, a measured one (COD 2233232) in space group Pna2_1, made of separate C₄H₄O₂N₂ molecules whose atoms are bonded differently, lies 386 meV per atom below the crystal. That structure has a formation energy of −0.426 eV per atom and 8.8 Å³ per atom, and is listed with 48 atoms in its primitive cell. On its own mesh of k-points, that structure's gap is 4.5 eV in r²SCAN+rVV10.", "No moments survive from a start with parallel spins.", "The band gap is indirect, from the zone-boundary point k = (0.5, 0, 0) to the zone-boundary point k = (0.5, 0.5, −0.5). The least direct gap lies at the zone-boundary point k = (0.5, 0.5, −0.5). Here k is in the reciprocal axes of the conventional cell."]}, "run_times": {"relaxation_and_ground_state": ["r²SCAN+rVV10 single point, 2 runs (24 atoms, 36 k-points, spin-polarised): 4 to 9 s each on 16 vCPUs (AMD EPYC).", "r²SCAN+rVV10 relaxation, 5 runs (24 atoms): from 8 s (36 k-points, 2 steps) to 19 s (36 k-points, 14 steps) on 16 vCPUs (AMD EPYC), summing to 60 s.", "r²SCAN+rVV10 single point with band energies, 3 runs (24 atoms, 36 k-points): from 6 s (bands at 40 k-points) to 13 s (bands at 116 k-points) on 16 vCPUs (AMD EPYC), summing to 27 s.", "r²SCAN+rVV10 single point with band energies (24 atoms, 36 k-points, bands at 6 k-points): 9 s on 4 vCPUs (AMD EPYC).", "Together these used 27 vCPU-minutes."]}}